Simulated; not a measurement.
{"formula": "Dy2Co3Si5", "space_group": "C2/c", "property": "magnetic moments under pressure", "method": {"name": "r²SCAN, from cells of slightly less and more volume with the shape and atoms relaxed, at 0 K", "program": "our DFT code", "known_error": "In our tests of r²SCAN on three strongly magnetic metals, the net moment's fall with pressure was within 12% of the measured one in two of them, but three times too small in YFe₂, and in 29 crystals whose d ln m/d ln V was 1 or more, another meta-GGA found no magnetic order in half, and typically differed by a factor of two in the rest; none of those tests used our PAW files with 4f in the core."}, "notes": ["The remaining notes are on the crystal's structure and ground state.", "Dy is calculated as trivalent, with its 4f electrons held in the core, so their moment and levels are left out. Its PAW file is pslibrary's, regenerated with an added f projector that was set by agreement with VASP.", "r²SCAN can give a metal moments that are too large, or that the real one lacks, and can choose the wrong order."], "values": {"log_moment_slope_with_log_volume": 4.14, "hydrostatic_bulk_modulus_GPa": 150}, "structure": {"cell": {"a": 10.678, "b": 11.351, "c": 5.473, "beta": 118.67}, "sites": [["Dy", "8f", 0.2341, 0.1353, 0.236], ["Co", "4e", 0, 0.5041, 0.25], ["Co", "8f", 0.0992, 0.1378, 0.6276], ["Si", "4e", 0, 0.012, 0.25], ["Si", "4e", 0, 0.2685, 0.25], ["Si", "4e", 0, 0.7155, 0.25], ["Si", "8f", 0.1616, 0.4004, 0.1639]], "relaxed_in": "r²SCAN", "starting_structure": "a calculated one from the Materials Project"}, "ground_state": {"method": "r²SCAN", "program": "our DFT code", "energy_above_hull_meV_per_atom": 0, "magnetic_order_without_4f_moments": "antiferromagnetic"}, "notes_on_the_results": {"notes": ["With 2% less and more volume (steps of 0.02 in ln V), and the shape and atoms relaxed, in the same magnetic order, the pressure changes by +3.13 and −2.86 GPa, which is a bulk modulus of 150 GPa. Each 1% of volume changes a by 0.30%, b by 0.31% and c by 0.39%, and the angles too.", "The integral of the spin density's size, which is 0.12 μB per atom, changes by −7.79% when squeezed and by +8.76% when stretched, so d ln m/d ln V is 4.14."]}, "run_times": {"this_property": ["Our DFT code, r²SCAN relaxation in a fixed cell, 9 runs (40 atoms, 168 k-points, spin-polarised): from 2.0 min (4 steps) to 4.1 min (6 steps) on 16 vCPUs (AMD EPYC), summing to 25 min."]}}